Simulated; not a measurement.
{"formula": "Sr6PdP", "space_group": "C2/m", "property": "plasma frequency and Fermi velocity", "method": {"name": "r²SCAN+rVV10", "program": "The DFT code and BoltzTraP2 26.3.1", "known_error": "In our tests on 28 metals, its plasma frequencies missed the measured ones by 13% in the median and were mostly too high, most of all in the magnets Fe and FeSn, at 1.7 and 2.6 times the measured."}, "notes": ["BoltzTraP2 interpolated the bands from 3681 irreducible k-points. The sums over the Fermi surface are at 300 K, without spin–orbit coupling. The plasma frequency is Drude's, unscreened. All electrons are taken to have one mean free path λ, which isn't calculated. Correlations that make electrons heavier are left out.", "These are the figures of the magnetic order that is given, and can change much with that order.", "The remaining notes are on the crystal's structure and ground state.", "r²SCAN+rVV10 can give a metal moments that are too large, or that the real one lacks, and can choose the wrong order."], "caution": "The crystal's structure or ground state is in some doubt; see the notes after the results.", "values": {"plasma_frequency_eV": 1.67, "rms_fermi_velocity_1e5_m_per_s": 2.76, "resistivity_times_mean_free_path_1e-16_ohm_m2": 52.5, "lowest_plasma_frequency_eV": 1.38, "highest_plasma_frequency_eV": 1.99, "resistivity_times_mean_free_path_along_best_axis_1e-16_ohm_m2": 40.1, "resistivity_times_mean_free_path_along_worst_axis_1e-16_ohm_m2": 71.9, "spin_polarisation_of_current_percent": -23}, "structure": {"cell": {"a": 7.542, "b": 13.03, "c": 7.502, "beta": 108.66}, "sites": [["Sr", "4i", 0.2497, 0, 0.7427], ["Sr", "8j", 0.2469, 0.3423, 0.7509], ["Pd", "2a", 0, 0, 0], ["P", "2d", 0, 0.5, 0.5]], "relaxed_in": "r²SCAN+rVV10", "starting_structure": "a calculated one from the Alexandria database"}, "ground_state": {"method": "r²SCAN+rVV10", "program": "dft", "energy_above_hull_meV_per_atom": 76, "magnetic_order": "ferromagnetic", "kind_of_order_is_decided_in_this_method": false}, "notes_on_the_results": {"notes": ["The plasma frequency is 1.99 eV at 8° from c, 1.59 along b and 1.38 at 8° from the normal to the bc plane, with a root mean square of 1.67.", "The resistivity times λ is 40.1 × 10⁻¹⁶ Ω m² at 8° from c, 54.8 along b and 71.9 at 8° from the normal to the bc plane, with a harmonic mean of 52.5.", "The mean plasma frequency is 1.04 eV for the majority spin and 1.31 eV for the minority spin, which add in squares. In these sums the two spins have 0.31 and 0.31 states per eV and atom, with root-mean-square velocities of 2.42 and 3.07 × 10⁵ m/s. With one relaxation time, the current's spin polarisation is 23%, in favour of the minority spin.", "The remaining notes are on the crystal's structure and ground state.", "The magnetic order is undecided, since no order with opposed spins was tried."]}, "run_times": {"this_property": ["r²SCAN+rVV10 single point with band energies, 13 runs (8 atoms, 288 k-points, spin-polarised): from 57 s (bands at 68 k-points) to 1.7 min (bands at 920 k-points) on 16 vCPUs (AMD EPYC), summing to 17 min.", "BoltzTraP2, band interpolation and Boltzmann transport, 4 runs (8 atoms, 10 bands): from 4 s (68 irreducible k-points) to 10 s (1,241 irreducible k-points) on 4 vCPUs (AMD EPYC), summing to 23 s.", "BoltzTraP2, band interpolation and Boltzmann transport (8 atoms, 10 bands, 3,681 irreducible k-points): 28 s on 32 vCPUs (AMD EPYC).", "Together these used 4.8 vCPU-hours."]}}